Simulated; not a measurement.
{"formula": "Mg3Al14O24", "space_group": "Cm", "property": "point defect", "of": {"defect": "Cl on O's site", "site": ["O", "2a", 0.2669, 0, 0.6333]}, "method": {"name": "HSE06 supercell at one k-point, with the atoms held where r²SCAN left them after a search in PBEsol, and corrected for its size", "program": "VASP 6.6.1, with our DFT code for the band gap and the permittivities, and pydefect 0.10.1 for the correction", "known_error": "Twenty donors' levels were 0.13 eV from measured ones on average, but the eight deeper than 0.1 eV were 0.3 off and the worst 1.2."}, "notes": ["Charges from +1 to −1 were calculated, in a supercell of 82 atoms whose images lie 9.7 Å apart. There, at one mean-value k-point, away from Γ, VASP relaxed 13 defect structures with PBEsol, and then, with r²SCAN, the best at each charge that the defect held. A relaxation stops, often at its first step in the second functional, once it is predicted to gain under 4 meV more in the first or 8 meV in the second, and that gain is counted. One that runs out of steps may have up to 50 meV left. The size correction (after Kumagai and Oba) uses a static permittivity of 8.1 to 8.6 by axis. Of three sites it is on the one that is lowest at a charge of +1, by 1.30 and 2.18 eV in PBEsol. Its other charges were started only there, and on another site its levels may differ. Of the 18 sites that O has, only three were calculated.", "Only the nearest neighbours are listed, so longer bonds may be left out.", "The remaining notes are on the crystal's structure and ground state.", "The gap in r²SCAN is typically 20 to 30% too narrow, by our tests."], "caution": "Some of these results are doubtful; see the notes after them.", "values": {"host_band_gap_eV": 6.43, "stable_charges": [1, 0, -1], "further_charges_may_be_stable": true, "transition_levels": [{"charges": "+1/0", "above_valence_band_eV": 6.35, "below_conduction_band_eV": 0.08, "kind": "shallow donor"}, {"charges": "0/-1", "above_valence_band_eV": 6.38, "below_conduction_band_eV": 0.05}]}, "structure": {"cell": {"a": 18.573, "b": 5.679, "c": 8.019, "beta": 114.62}, "sites": [["Mg", "2a", 0, 0, 0], ["Mg", "2a", 0.1724, 0, 0.4174], ["Mg", "2a", 0.5067, 0, 0.755], ["Al", "2a", 0.0913, 0, 0.7106], ["Al", "2a", 0.3333, 0, 0.3383], ["Al", "2a", 0.4166, 0, 0.0467], ["Al", "2a", 0.588, 0, 0.2076], ["Al", "2a", 0.668, 0, 0.672], ["Al", "2a", 0.752, 0, 0.3736], ["Al", "2a", 0.8396, 0, 0.0851], ["Al", "2a", 0.9195, 0, 0.5448], ["Al", "4b", 0.004, 0.2481, 0.3804], ["Al", "4b", 0.1732, 0.2453, 0.0374], ["Al", "4b", 0.3337, 0.242, 0.7231], ["O", "2a", 0.0773, 0, 0.462], ["O", "2a", 0.0963, 0, 0.953], ["O", "2a", 0.2467, 0, 0.1356], ["O", "2a", 0.2669, 0, 0.6333], ["O", "2a", 0.4134, 0, 0.8079], ["O", "2a", 0.4235, 0, 0.2989], ["O", "2a", 0.5816, 0, 0.4526], ["O", "2a", 0.5979, 0, 0.9872], ["O", "2a", 0.7517, 0, 0.1263], ["O", "2a", 0.7557, 0, 0.6238], ["O", "2a", 0.9064, 0, 0.7604], ["O", "2a", 0.9242, 0, 0.3048], ["O", "4b", 0.0005, 0.2216, 0.608], ["O", "4b", 0.0052, 0.2798, 0.151], ["O", "4b", 0.1614, 0.2519, 0.7937], ["O", "4b", 0.1711, 0.2807, 0.279], ["O", "4b", 0.3358, 0.2706, 0.4615], ["O", "4b", 0.3471, 0.2528, 0.9654]], "relaxed_in": "r²SCAN", "starting_structure": "a calculated one from the Materials Project"}, "ground_state": {"method": "r²SCAN", "program": "our DFT code", "energy_above_hull_meV_per_atom": 21, "magnetic_order": "none"}, "notes_on_the_results": {"notes": ["VASP then ran HSE06 on four of the defect's structures and on the perfect cell, with the atoms held. Those are the states that were stable in r²SCAN or might become so, and the hybrid hasn't tested any other charge. The valence-band top is the perfect cell's highest level, moved by r²SCAN's step from its k-point to the true top, and the gap of 6.4 eV is HSE06's by our DFT code.", "As the Fermi level rises through the gap, the defect's charge goes from +1 to 0, then −1. (+1/0) is shallow: no deeper state of its electron was found, and a hydrogen-like model with a calculated band mass of 0.4 free-electron masses binds it by roughly 0.078 eV. (0/−1) lies 6.38 eV above the valence-band top and 0.05 eV below the conduction-band bottom.", "Counting from the valence-band top, the study from r²SCAN's energies, in the same gap, has (+1/0) at 6.16 eV. That study's energy at a charge of 0 isn't plain r²SCAN's, whose self-interaction tends to spread a carrier. The trapped electron's energy is taken from its orbital, as calculated in the same structure without that carrier. Not all of that study's levels are settled.", "At a charge of +1, it has 2 Al at 2.24 Å and 1 Mg at 2.29 Å, where O had 2 Al at 1.79 Å and 1 Mg at 1.88 Å, and lies 0.5 Å off the site. At a charge of −1, it has 2 Al at 2.23 to 2.26 Å and 1 Mg at 2.49 Å, where O had 2 Al at 1.79 Å and 1 Mg at 1.88 Å, and lies 0.5 Å off the site, and one Mg atom has moved 0.8 Å away from the defect's site.", "At a charge of −1 the extra electrons spread widely from each of the search's usual starting structures that settled in PBEsol, whose conduction band lies too low. So four distorted starting structures were relaxed again at a k-point where that band lies 0.71 eV higher. The lowest structure that kept those electrons localised was relaxed in r²SCAN at the usual k-point, and kept them there too.", "No starting structure put a second electron into the first one's distortion, so a state with two may lie lower than any here, which would deepen its level or add one.", "A shallow level's depth isn't the hybrid's own, since the model takes its mass and permittivity from the study in r²SCAN. The level (0/−1) lies so near the conduction-band bottom that the charge −1 may not be stable. HSE06 often makes so wide a gap too narrow, by a few tenths of an eV or, in the widest, by over 2 eV, so levels may lie further from one edge or both than is given, and one just inside the true gap may be missed."]}, "run_times": {"this_property": ["Our DFT code, r²SCAN single point (41 atoms, 24 k-points): 41 s on 4 vCPUs (Intel Xeon).", "Our DFT code, HSE06 single point (41 atoms, 16 k-points): 83 s on 16 vCPUs (AMD EPYC).", "Our DFT code, r²SCAN single point with band energies (41 atoms, 48 k-points, bands at 4 k-points): 14 s on 16 vCPUs (AMD EPYC).", "Our DFT code, r²SCAN DFPT Γ-point phonons, permittivity and Born charges with their ground state (41 atoms, 24 k-points, further k-points of its own for the field's response): 1.9 min on 16 vCPUs (AMD EPYC).", "pydefect, finite-size charge corrections, 18 runs: 2 to 3 s each on 4 vCPUs (AMD EPYC), summing to 38 s.", "Its runs, timed or not, include those on the perfect crystal, and the semilocal search for the defect's structures."]}}